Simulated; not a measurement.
{"material": "amorphous Ge₁₉Te₄₃S₃₈", "nominal_atomic_percent": {"Ge": 19.0, "S": 38.0, "Te": 43.0}, "how_its_cells_were_made": "A learned potential (a NEP) cooled 6 melts of about 100 atoms (starting temperature 1200 K) at 0.7 K/ps, under 0.3 GPa, and another, PET-MAD, annealed them. VASP, in r²SCAN+rVV10 without spin, then relaxed each glass's atoms and volume at 0 K. The melts were cooled under a load, which was chosen to bring six trial glasses near their measured densities. So fast a quench leaves more disorder than a real glass has, and the composition may really crystallise or unmix.", "caution": "Some of these results are doubtful; see the notes after them.", "cell": "Number 1 of 6. One cell's values scatter about the glass's.", "atoms_in_the_cell": {"Ge": 19, "S": 38, "Te": 43}, "structure": {"method": "A learned potential's quench, last relaxed in r²SCAN+rVV10 by our DFT code.", "cubic_cell_side_angstrom": 14.656, "positions_angstrom": {"Ge": [[7.85, 2.46, 2.97], [2.8, 7.78, 12.57], [12.2, 5.11, 11.76], [11.01, 4.31, 5.96], [8.31, 5.8, 7.62], [9.97, 10.75, 5.28], [11.67, 7.36, 14.18], [8.92, 9.66, 13.93], [4.84, 8.94, 10.02], [10.72, 13.08, 2.59], [10.63, 12.25, 8.19], [10.36, 12.75, 14.31], [8.35, 5.68, 4.15], [5.55, 9.73, 13.45], [1.44, 8.69, 9.47], [9.74, 8.36, 2.45], [11.44, 5.86, 9.01], [0.04, 5.61, 13.97], [11.24, 1.63, 3.66]], "S": [[11.72, 11.72, 1.11], [3.23, 9.78, 8.69], [12.28, 2.54, 5.47], [9.17, 1.28, 4.35], [7.99, 6.97, 2.39], [8.73, 3.17, 1.14], [5.15, 10.66, 11.46], [10.74, 8.87, 4.39], [8.73, 10.06, 1.45], [6.86, 4.05, 4.24], [8.46, 12.3, 7.57], [4.37, 7.1, 11.17], [14.48, 5.15, 1.47], [10.9, 9.13, 13.09], [3.76, 8.7, 14.35], [12.74, 6.9, 10.51], [13.81, 7.62, 13.63], [9.24, 3.79, 7.23], [11.28, 3.9, 10.12], [13.88, 3.98, 12.66], [9.45, 14.18, 1.11], [12.28, 14.28, 3.64], [10.48, 5.1, 3.96], [11.47, 13.77, 12.67], [8.4, 10.36, 6.84], [10.75, 10.75, 9.85], [8.79, 11.72, 13.06], [11.67, 7.49, 1.72], [2.17, 5.74, 13.27], [9.11, 12.26, 3.91], [9.55, 7.01, 9.05], [8.01, 7.09, 5.82], [1.29, 9.14, 11.68], [11.76, 11.49, 6.38], [12.44, 5.68, 7.03], [10.73, 5.5, 13.41], [7.31, 8.33, 13.19], [6.43, 8.27, 8.7]], "Te": [[1.99, 7.95, 2.73], [1.54, 6.16, 8.82], [14.39, 2.72, 1.63], [0.98, 11.72, 1.1], [3.82, 14.41, 14.0], [9.41, 1.79, 12.41], [4.21, 11.04, 2.54], [3.65, 4.09, 1.58], [4.37, 2.37, 10.92], [8.6, 14.61, 10.51], [11.49, 2.82, 1.36], [1.53, 0.23, 10.65], [0.66, 2.56, 9.34], [5.82, 10.01, 4.54], [0.5, 13.04, 13.03], [5.08, 12.91, 8.47], [5.88, 11.76, 0.4], [13.3, 0.2, 13.84], [2.0, 14.25, 2.13], [5.77, 3.96, 12.7], [1.12, 13.04, 8.57], [4.25, 0.83, 7.68], [14.43, 10.45, 3.34], [5.91, 5.6, 8.58], [2.65, 6.71, 6.38], [1.28, 13.92, 4.83], [8.16, 4.02, 11.34], [1.99, 11.24, 5.04], [11.45, 14.61, 8.77], [3.4, 2.16, 3.54], [6.32, 2.56, 8.64], [6.4, 0.77, 14.45], [4.88, 12.4, 5.73], [13.79, 14.31, 7.19], [5.99, 14.49, 11.6], [2.21, 3.27, 7.17], [0.38, 7.19, 4.87], [13.07, 11.17, 10.27], [4.19, 6.33, 3.12], [6.03, 0.64, 2.68], [0.83, 2.86, 4.69], [14.03, 9.59, 8.2], [2.58, 2.17, 13.31]]}}, "density": {"method": "The volume that VASP's r²SCAN+rVV10 gave after the learned potential's quench.", "known_error": "It was about 4% under the measured density in 32 chalcogenide glasses and films.", "g_per_cm3": 4.26}, "thermal_conductivity": {"method": "Calculated by the harmonic theory of Allen and Feldman, in r²SCAN+rVV10 without spin, by our plane-wave PAW DFT code. That relaxed the cell's atoms again at its volume, to 0.003 eV/Å, and found its force constants by perturbation theory, at 300 eV and Γ. They were interpolated to 4×4×4 wavevectors, with the long-ranged forces of the Born charges. A mode's diffusivity sums its couplings to the others by the heat flux, and we gave that sum's delta function a Gaussian's standard deviation of 0.42 meV, which is four spacings of the lower half of the modes. The modes have Bose–Einstein statistics, and the structure is frozen at every temperature. Anharmonicity, the long free paths of sound waves, any electrons' heat and a film's interfaces are left out.", "known_error": "It usually reads low, and it failed its check on changes. For about 35 chalcogenide glasses and films at room temperature, it gave a median of about 0.75 of the measured value, and 0.6 to 1.15 for eight in ten. Most bulk selenides read about 0.7, as did Ge₂Sb₂Te₅, the best-measured film, while one laboratory's films and two Te-rich glasses mostly read high. It followed the changes among bulk Ge–Ga–Se glasses, but among like tellurides it did worse than assuming none. Other temperatures are unchecked, and many such glasses soften or crystallise below 600 K.", "cautions": ["Some of these results are doubtful; see the notes after them."], "at_300_k_w_per_m_k": 0.17, "along_x_y_and_z_at_300_k_w_per_m_k": [0.157, 0.148, 0.204], "by_temperature_w_per_m_k": {"100 K": 0.149, "150 K": 0.16, "200 K": 0.165, "250 K": 0.168, "300 K": 0.17, "400 K": 0.172, "500 K": 0.173, "600 K": 0.173}, "notes_on_the_results": {"cautions": ["In this cell, some interpolated modes away from Γ are imaginary, and are left out."]}}, "dielectric_response": {"method": "Perturbation theory in r²SCAN+rVV10 by our DFT code, on one shifted k-point, with the ions' part from the harmonic modes at Γ. One soft mode can dominate that part in a cell.", "known_error": "These weren't checked against measurements, and defect levels in a quenched cell's gap can inflate them. In 99 chalcogenide cells the electronic constant was a median 6% above that of a method in VASP, and the static one 9%. In this cell, the program warned that the k-points may be too few for this response.", "electronic_dielectric_constant": 9.63, "static_dielectric_constant": 17.9, "mean_born_charges_e": {"Ge": 2.78, "S": -1.61, "Te": 0.19}}, "notes_on_the_results": {"caution": ["Some or all of this glass's cells have partly unmixed, into domains about as wide as a cell. So the values can depend on the cell's size, and needn't be a uniform glass's. "]}, "run_times": ["r²SCAN+rVV10 relaxation, perturbation theory with a field and Allen–Feldman sums in our DFT code (100 atoms): 786 s on 16 vCPUs (AMD EPYC)."]}